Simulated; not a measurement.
{"defect": "a vacancy of N", "place": "in the electrode's outer plane at interface 1", "stack": "amorphous ZrO₂ between TiN(001) electrodes with 5.2 more O per nm²", "series": ["The electrode's outermost N site at interface 1, in a stack of amorphous ZrO₂ between TiN(001) electrodes with 5.2 more O per nm², by what takes it", "A vacancy of N, in a stack of amorphous ZrO₂ between TiN(001) electrodes with 5.2 more O per nm², by its depth"], "model": "The clean cell has 298 atoms and an area of 116 Å², with sides of 10.8 and 10.8 Å. It repeats the electrode and the oxide with no vacuum, so it's a shorted capacitor with two interfaces, whose outer planes of metal are 19.7 Å apart. The electrode is 5 atomic planes of rock-salt TiN(001). It has r²SCAN's lattice. The oxide has 6 O atoms beyond its formula for each interface. So thin a glass lies partly in layers along the electrodes. The learned potential PET-MAD melted the oxide and cooled it over 19 ps to its bulk's density, with springs that kept the electrode whole and the layers from mixing. r²SCAN took the lowest of 3 such stacks, tried 28 local disturbances on it (none of the last round lowered it by over 0.06 eV), and relaxed its atoms and period. It is one model, and a real interface has many structures. A barrier comes from a straight line through the oxide's inner potentials, extended towards the metal, though in a glass they can bend. ", "method": "Plane-wave PAW DFT, with waves that fade out about a cutoff of 510 eV and end at 561, a shifted 2×2×1 k-mesh and 0.2 eV of Gaussian smearing, extrapolated to none. The meta-GGA r²SCAN relaxed all the atoms. The screened hybrid HSE06, the meta-GGA LAK and the GGA PBEsol are single points on its structures. Each functional's last run had a search for lower electronic states, and a free spin unless a note says otherwise. A hybrid gives the oxide the widest gap of these, and is the least suited to the metal. The learned potential PET-MAD relaxed 16 starts at this site. r²SCAN relaxed 1 of the resulting forms. Before r²SCAN's lowest form was chosen, another learned potential relaxed 64 distortions of the best so far, which gave no new form to try. The lattice is the clean stack's. Every formation energy includes r²SCAN's step to a 4×4×1 mesh, which is +0.23 eV. The oxide's band edges are its bulk's in the same functional, lined up by the potential at its inner atoms. A glass's lie in the tails of its bands. The cell is neutral, so any charge on the defect comes from the electrodes, whose Fermi level sets it. Every value is for this cell's 8.6 × 10¹³ defects per cm², with no correction to a lone defect. Inside the oxide that density favours smaller charges, lowers a positive defect's levels and raises a negative one's. No value has vibrations or temperature.", "known_errors": "Against 10 measured barriers for electrons, in stacks with stoichiometric interfaces, HSE06 was 1.34 eV off on average (42% of their size), mostly too low. That failed our check, as it did no better between like cases than predicting no change. Against 8 measured barriers for electrons, in stacks with oxidised interfaces, HSE06 was 0.80 eV off on average (25% of their size), mostly too low. That failed our check, as it did no better between like cases than predicting no change. A defect's shift of the barrier had the measured sign in 9 of 9 cases in HSE06, as a median over sites, though 7 of those medians were under 0.1 eV. No formation energy or size of a shift was checked. Where this model's barriers differ from a real gate's, a defect inside the oxide can take another charge there, and its energy differs by about its charge times that. In r²SCAN, doubling the cell's area (at one k-point) lowered the formation energies of charged defects inside the oxide by 0.07 to 0.21 eV in HfO₂ (four cases, averaging 3.5% of their mean size) and by 0.4 to 0.5 eV in SiO₂ (three, 23%). It moved two in amorphous Al₂O₃ by −0.1 and +0.7 eV, the second of which had rebuilt the small cell's glass, and two at an interface by up to 0.06 eV. A harder search, from other random starts, agreed within 0.02 eV in 22 of 23 sampled cases, and lowered one O vacancy in a glass by 1.4 eV (23%). Both used only PET-MAD. Further starts from another learned potential lowered 5 of 50 cases by over 0.1 eV, by a median of 0.4 eV (19%) and up to 4.8, and the method says whether this case had those. No search annealed, so a lower form can still be missed, above all in a glass.", "notes": ["In r²SCAN O167 has left its own site and taken the N's, so the values include that move, and the vacancy is no longer at the place given.", "In r²SCAN O209 and O167 have moved in a chain, so in effect one O has left its site, 1.8 Å from the electrode's outer plane at interface 1, for a place 3.8 Å away and in the electrode's outer plane at interface 1. So the values are of the defect together with that rearrangement.", "In r²SCAN the bonding also changed over 5 Å from the defect (Zr133–O161 and O163–Zr170), which is particular to this model, and the bands' shifts include that dipole."], "conventions": "A formation energy exchanges atoms with N₂ molecules. Edges and peaks count from the Fermi level, and the near atoms' places from the defect, with z rising through the oxide from interface 1 to 2. The barrier runs from the Fermi level to the oxide's conduction edge. The bands' shift fades towards a far electrode because the two are shorted. The barrier's shift follows that of the bands back to the nearer interface, and a positive one raises the electrode's effective work function.", "the_site_in_the_clean_stack_in_r²SCAN": [{"atom": "N108", "bonds_angstrom": ["Ti 1.99", "Ti 2.11", "Ti 2.14", "Ti 2.16", "Ti 2.23"], "bader_charge": -1.62}], "formation_energy_eV": {"HSE06": -1.32, "LAK": -1.08, "r²SCAN": -1.03, "PBEsol": -1.1}, "electron_barrier_of_the_clean_interface_eV": {"HSE06": 2.13, "LAK": 1.77, "r²SCAN": 1.78, "PBEsol": 1.55}, "shift_of_that_barrier_eV": {"HSE06": -0.21, "LAK": -0.19, "r²SCAN": -0.19, "PBEsol": -0.18}, "agreement_of_the_functionals": {"formation_energy": "the same sign in all, with a spread of 0.29 eV, or 26% of its mean size", "shift_of_the_barrier": "the same sign in all, with a spread of 0.03 eV, or 16% of its mean size"}, "relaxed_structure": {"r²SCAN": {"bonds_angstrom": {"Ti88": {"O167": 2.02, "N56": 2.04, "N80": 2.1, "N84": 2.12, "N98": 2.13, "N85": 2.14}, "Ti119": {"O227": 1.88, "N115": 2.03, "N114": 2.08, "N127": 2.16, "N85": 2.17, "O167": 2.22}, "Ti118": {"O252": 1.8, "N113": 2.01, "N114": 2.11, "N107": 2.14, "O167": 2.23, "N84": 2.26}, "Ti128": {"O154": 1.87, "N121": 1.98, "N120": 2.02, "N127": 2.18, "N98": 2.23, "O167": 2.33}, "Ti110": {"O209": 1.75, "N105": 2.07, "N107": 2.14, "O167": 2.18, "N120": 2.18, "N80": 2.31}}, "distances_across_the_vacancy_angstrom": {"Ti128–Ti110": {"now": 3.07, "clean": 2.82}, "Ti119–Ti118": {"now": 3.1, "clean": 2.98}, "Ti118–Ti110": {"now": 3.11, "clean": 3.05}, "Ti119–Ti128": {"now": 3.27, "clean": 3.09}, "Ti88–Ti119": {"now": 3.17, "clean": 3.09}, "Ti88–Ti118": {"now": 3.22, "clean": 3.14}}, "new_bonds_between_host_atoms_angstrom": {"Ti88–O167": 2.02, "Ti118–O167": 2.23, "Ti119–O167": 2.22, "Zr133–O161": 2.65, "O209–Zr266": 2.14}, "broken_bonds_angstrom": {"Ti109–O209": 3.78, "Zr150–O209": 3.03, "Zr162–O198": 3.12, "O163–Zr170": 2.97, "O167–Zr266": 4.32, "O209–Zr231": 3.74}, "largest_move_of_a_host_atom_angstrom": {"within 5 Å": 2.54, "beyond": 0.6}, "near_atoms_angstrom": {"O167": [-0.06, 0.0, -0.03], "Ti88": [-0.04, 0.02, -2.05], "Ti110": [2.04, 0.44, 0.35], "Ti118": [0.35, -2.17, 0.27], "Ti119": [-2.22, -0.44, 0.21], "Ti128": [-0.42, 2.28, 0.27], "O209": [1.62, 0.52, 2.05], "N80": [2.01, 0.43, -1.96], "N84": [0.35, -2.06, -1.98], "O227": [-2.0, -0.26, 2.06], "N98": [-0.48, 2.11, -1.95], "N85": [-2.15, -0.39, -1.96], "N107": [2.42, -1.66, 0.15], "N120": [1.58, 2.55, 0.04], "N114": [-1.73, -2.45, 0.04], "O252": [0.37, -2.16, 2.08], "N127": [-2.51, 1.7, 0.16], "O154": [-0.46, 2.32, 2.14], "N56": [-0.06, 0.02, -4.09], "N105": [4.06, 0.84, 0.13], "N113": [0.75, -4.12, 0.03], "N121": [-0.87, 4.2, 0.05], "N115": [-4.22, -0.82, 0.08]}}}, "electrons": {"HSE06": {"oxide_edges_nearest_the_defect_in_the_clean_stack_eV": {"valence": -2.93, "conduction": 2.13}, "bader_charges": {"Ti88": 1.97, "Ti119": 2.13, "Ti118": 2.14, "Ti128": 2.12, "Ti110": 2.13}, "their_changes_from_the_clean_stack": {"Ti88": -0.02, "Ti119": 0.01, "Ti118": 0.02, "Ti128": -0.05, "Ti110": -0.06}, "spin_on_the_near_atoms_muB": 0.0, "shift_of_the_oxide's_bands_eV_by_distance_from_that_interface": {"4 Å": -0.14, "7 Å": -0.17, "10 Å": -0.18, "13 Å": -0.16, "15 Å": -0.12}}, "LAK": {"oxide_edges_nearest_the_defect_in_the_clean_stack_eV": {"valence": -2.32, "conduction": 1.77}, "bader_charges": {"Ti88": 1.99, "Ti119": 2.13, "Ti118": 2.13, "Ti128": 2.11, "Ti110": 2.13}, "their_changes_from_the_clean_stack": {"Ti88": -0.02, "Ti119": 0.01, "Ti118": 0.01, "Ti128": -0.04, "Ti110": -0.04}, "spin_on_the_near_atoms_muB": 0.0, "shift_of_the_oxide's_bands_eV_by_distance_from_that_interface": {"4 Å": -0.15, "7 Å": -0.15, "10 Å": -0.16, "13 Å": -0.14, "15 Å": -0.11}}, "r²SCAN": {"oxide_edges_nearest_the_defect_in_the_clean_stack_eV": {"valence": -2.21, "conduction": 1.78}, "bader_charges": {"Ti88": 1.93, "Ti119": 2.07, "Ti118": 2.07, "Ti128": 2.05, "Ti110": 2.07}, "their_changes_from_the_clean_stack": {"Ti88": -0.02, "Ti119": 0.01, "Ti118": 0.01, "Ti128": -0.04, "Ti110": -0.05}, "spin_on_the_near_atoms_muB": 0.0, "shift_of_the_oxide's_bands_eV_by_distance_from_that_interface": {"4 Å": -0.14, "7 Å": -0.15, "10 Å": -0.16, "13 Å": -0.14, "15 Å": -0.11}}, "PBEsol": {"oxide_edges_nearest_the_defect_in_the_clean_stack_eV": {"valence": -1.93, "conduction": 1.55}, "bader_charges": {"Ti88": 1.82, "Ti119": 1.96, "Ti118": 1.97, "Ti128": 1.95, "Ti110": 1.96}, "their_changes_from_the_clean_stack": {"Ti88": -0.01, "Ti119": 0.01, "Ti118": 0.01, "Ti128": -0.04, "Ti110": -0.05}, "spin_on_the_near_atoms_muB": 0.0, "shift_of_the_oxide's_bands_eV_by_distance_from_that_interface": {"4 Å": -0.14, "7 Å": -0.14, "10 Å": -0.15, "13 Å": -0.13, "15 Å": -0.1}}}, "run_times": ["search of the defect's forms with the learned potential PET-MAD (297 atoms): 319 s on 16 vCPUs (AMD EPYC).", "relaxation with r²SCAN, 3 runs (297 to 298 atoms): 122 to 792 s each on 16 vCPUs (AMD EPYC, Intel Xeon).", "single point with r²SCAN, 4 runs (297 to 298 atoms): 236 to 591 s each on 32 vCPUs (AMD EPYC, Intel Xeon).", "relaxations with a learned potential, and not DFT (297 atoms): 11 s on one shared H100.", "single point with HSE06, 2 runs (297 to 298 atoms): 152 to 178 s each on one H200.", "single point with LAK, 2 runs (297 to 298 atoms): 547 to 1,296 s each on 32 vCPUs (AMD EPYC, Intel Xeon).", "single point with PBEsol, 2 runs (297 to 298 atoms): 448 to 509 s each on 32 vCPUs (AMD EPYC, Intel Xeon)."]}